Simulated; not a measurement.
{"film": "amorphous In–Ga–Zn oxide (In:Ga:Zn = 2:1:1)", "defect": "a proton", "series": "Protons in whole cells of amorphous In–Ga–Zn oxides, from film to film", "method": "Plane-wave PAW DFT in our DFT code, at the one k-point (¼, ¼, ¼) and at the film's own fixed lattice. r²SCAN found the structures, with the middle of a smooth cutoff at 330 eV in the searches and then at 540 eV. HSE06, DD-PBE0 and HISS are single points at those structures, at 510 eV. DD-PBE0 has 1/ε∞ = 0.267 of exact exchange, by the film's calculated ε∞, and HISS is a double range-separated hybrid. An even number of electrons was relaxed without spin, and then tested for a lower magnetic state in r²SCAN, but not in the hybrids. \"HSE06, relaxed\" has each structure converged again in HSE06. The search alone was at the k-point (½, ½, ½). A site is named by the metals about its O in the perfect film. The proton was relaxed from three starts on every O, and from more on the lower ones, with no anneal of the film. The hydride was relaxed in holes throughout the cell, and again about the lowest. A minimum or a hop wasn't kept if its atoms that move over 0.5 Å are 20 or more, and form a chain across the cell, and so join their own images. A glass can relax for good when it's disturbed. So at low or limiting minima the defect was undone and the film relaxed, and any gain of over 0.05 eV was added back there, and at each minimum that is nearer to that film than to the first. That test can miss a gain, so a low site may still owe some of its depth to one. It can also find a gain that a form hadn't taken, which puts that form too high. At −1, H was also searched throughout the cell as a hydroxyl beside two electrons that metals trap, mostly by drawing two metals together as the O between them made way. That search was at (¼, ¼, ¼), and passed over any form whose undoing left the glass itself lower. Each such form has its own correction for images. It had no hops, so how fast it arises is unknown. The table's energies are r²SCAN single points at 540 eV on the search's structures. An O's lowest minimum may also be one that the search for hops came upon, and the low sites were searched hardest. The cell's lowest were relaxed again at 540 eV. A linear fit of ours, of the hybrids' energies to interatomic distances, then picked any further minima of charge +1 that a hybrid might put under the lowest, and up to three of those were converged too. One was passed over if it lay in another relaxed film, or if its own or a neighbour's undoing showed a gain in r²SCAN, or by that fit one of over half its depth in a hybrid. No value is the fit's. A formation energy has the Fermi level at the same method's conduction edge, with the atoms at rest, counts O from ½O₂ and H from ½H₂, and has Kumagai and Oba's correction for a charge's images, as the mean over the cell's converged structures at that charge. The level is the Fermi level at which the lowest forms that were found at the two charges tie, wherever they lie in the cell. It's counted from that edge, so one in the gap is negative. Lengths, charges and harmonic wavenumbers are r²SCAN's. In, Ga and Zn count as bonded to O within 2.65, 2.35 and 2.5 Å, and to H within 2.45, 2.2 and 2.25. A bond to O is broken or made if it passes that by 0.15 Å on both sides.", "film's_making": "The film is modelled by 8 cubic, periodic and stoichiometric cells of 171 atoms, with no surface and no hydrogen of their own. A learned potential cooled each from a melt, at 10 K/ps from 1,900 to 700 K, at no pressure. r²SCAN relaxed the cells to zero pressure, though a cube keeps a shear stress of about 1 GPa, and aged them: it put a vacancy (neutral, and +2) or a proton at each O, or a hydride beside each metal atom, relaxed, undid that and relaxed again, and kept any form that was over 0.04 eV lower with no O–O or metal–metal bond. A wider search can still find lower ones. A sputtered or ALD film isn't made so, and its structure may differ.", "known_errors": "In six cells of different compositions, r²SCAN's search for the proton went on with more starts at every O and about 70% more hops, which lowered the lowest site in one, by 0.06 eV. An anneal by a learned potential, of 32 ps at up to 900 K, then led to a deeper site in two, by 0.12 and 0.18 eV (9 and 15% of the long-range barrier), or in all six, by up to 0.5, if changes that span the cell count. None of those cells was of lowered density. Some of a site's depth in a hybrid may be a gain of the film's that r²SCAN lacks. The remaining tests were of defects at single sites in such films. Forms in five compositions were relaxed again in cells eight times as large, in r²SCAN at the lower cutoff and with no new search. Some bare vacancies then gave their electrons to the band, and fell by 0.4 to 1.5 eV (30% of r²SCAN's gap or more), so the small cell can hold forms that a film wouldn't. They were all three neutral ones whose filled level lay within 0.3 eV of the conduction edge, three of 13 from there to 0.7, and seven of nine at +1 within 0.6, but none of 13 deeper forms. With electrons kept at the defect, 39 levels moved by 0.05 eV (root mean square; 4% of that gap), and 81 formation energies by 0.06, but 20 others, in which more than five atoms move over 0.5 Å, by 0.18 (15%). At the same structures, 16 r²SCAN levels differed in VASP by 0.04 eV, and 40 formation energies by 0.07 (root mean squares; 3 and 5% of the gap). From each method's conduction edge, 29 levels lay on average 0.57 eV higher in r²SCAN than in the RPA with G₀W₀'s edge, and 0.40 higher in HSE06 (19 and 14% of G₀W₀'s gap). DD-PBE0's and HISS's differed from the RPA's by 2 and 5% of it (root mean squares), though their gaps are 17% wider. Those tests were made before the hydroxyl was searched at −1. With about twice the starts its energy stayed within 0.05 eV at 17 of 24 sites, fell at six, by up to 0.3 eV (about 25% of r²SCAN's gap), and rose at one, by 0.4. A site then also starts from the whole cell's other minima, which lowered about one in eight, by a median of 0.3 eV and up to 1.2. Others may be missed by as much. In cells eight times as large, 20 forms with two electrons trapped beside one H were relaxed again too. Five of the nine whose filled level lay over r²SCAN's conduction edge or within 0.3 eV of it gave them to the band, but none of 11 deeper ones. With their electrons kept, their levels moved by 0.05 eV (root mean square; 3% of r²SCAN's gap). With the hydroxyl, 13 r²SCAN levels differed in VASP by 0.02 eV (2% of the gap), and 11 lay on average 0.57 eV over the RPA's, HSE06's 0.36 over, DD-PBE0's 0.04 under and HISS's 0.06 over (19, 12, 1 and 2% of G₀W₀'s gap). The correction for images puts its whole charge at the H, which by a model of two point charges lowers its level by about 0.02 eV.", "lab_check": "We found no measured thermodynamic level or formation energy of this defect in an amorphous film, so those and their trends with composition are unchecked. r²SCAN and HSE06 make H a shallow donor in crystalline ZnO, In₂O₃ and β-Ga₂O₃, as H or muonium is observed to be, while DD-PBE0 and HISS put its (+1/−1) level 0.3 eV under β-Ga₂O₃'s conduction edge. In dense amorphous InGaZnO₄ each method makes the lowest H⁺ stabler than the lowest H⁻ up to the conduction edge, in all eight cells, and in HSE06 no neutral atom was stable at any of 58 sites, as measured carriers and muons imply. A hydroxyl beside two trapped electrons, which was searched after that check, is stabler than the cell's lowest H⁺ at the edge in one of them in DD-PBE0 and HISS, and in none in r²SCAN or HSE06. With no bar set, H⁻'s filled level there (at the 50 or so sites where it stood out from the valence band) was on average 27% shallower in HSE06 than a measured state that grows with H but may be OH's, and 3 to 6% deeper in HISS and DD-PBE0. Five of hydrogen's harmonic wavenumbers in crystalline ZnO and In₂O₃ were 5.3% from measured ones in r²SCAN (root mean square, with the stretches' anharmonicity taken out), which just misses our bar of 5%. HSE06's gap of amorphous InGaZnO₄ is 21% under measured ones, and DD-PBE0's and HISS's are 8 to 9% over.", "cell": {"name": "cell 6", "atoms": "In36 Ga18 Zn18 O99", "side_Å": 13.0, "film's_density_g/cm³": 6.1, "defects_per_cm³": "5e+20"}, "table_in_r²SCAN": {"columns": "the O and its metals; and at its lowest minimum, H's distances to that O and to the next in Å, the furthest move of an atom of the film in Å, and the energy. Energies are in eV, over the table's lowest.", "rows": ["72 In2GaZn 0.985 1.53 0.5 1.16", "73 In2GaZn 1.008 1.66 0.7 1.12", "74 InGa2 1.002 1.84 0.4 1.41", "75 InGa2Zn 0.988 1.92 0.6 1.13", "76 In2Zn2 1.017 1.55 0.5 0.57", "77 In2Ga 1.006 1.76 0.3 0.63", "78 In3Zn 0.980 1.94 1.2 0.65", "79 In3 1.109 1.31 0.5 0.26", "80 In2Zn2 0.973 2.26 1.0 1.44", "81 In2Ga 1.006 1.60 0.9 0.08", "82 In2GaZn 1.012 1.56 1.0 0.34", "83 In3Ga 1.014 1.56 0.8 1.09", "84 In2GaZn 0.974 2.33 0.7 0.71", "85 In3 0.991 1.81 0.6 0.54", "86 InGaZn2 1.032 1.60 0.8 0.79", "87 In3 0.973 2.29 0.5 0.02", "88 In2Ga 0.996 1.67 0.7 0.71", "89 In2GaZn 0.990 1.72 0.6 1.30", "90 InGa2Zn 0.993 1.76 0.3 1.37", "91 In2Zn 0.998 1.68 0.4 0.64", "92 In3Ga 0.982 2.01 0.6 1.27", "93 In3Zn 0.973 1.84 1.7 0.09", "94 In3Zn 0.996 1.69 0.6 1.02", "95 In3Zn 0.992 1.66 0.8 1.17", "96 In2GaZn 0.967 2.46 0.8 0.57", "97 In2Ga 0.977 2.16 0.3 0.41", "98 InZn3 0.975 2.21 0.9 0.74", "99 In2Ga 0.982 2.21 0.2 0.80", "100 In2Zn2 0.973 2.27 1.1 0.92", "101 In2Ga 0.986 1.86 0.4 0.72", "102 In3Zn 0.976 2.33 0.5 0.71", "103 InGa2 0.994 1.95 0.7 0.58", "104 InGa2 0.976 2.08 0.8 0.56", "105 In3Ga 0.992 1.86 0.7 0.80", "106 InZn3 1.000 1.66 0.8 0.51", "107 InGa2 1.009 1.52 1.0 1.41", "108 InGaZn2 1.077 1.32 0.9 0.40", "109 In3Zn 0.969 2.18 1.3 0.67", "110 Ga2Zn 0.978 2.26 0.8 1.01", "111 In2Zn 0.969 2.48 0.2 0.70", "112 InGaZn 0.966 2.15 0.7 0.76", "113 In2Ga 0.987 1.71 0.6 0.30", "114 In3Zn 1.007 1.64 0.9 0.48", "115 In3Zn 0.982 1.93 0.5 1.48", "116 InZn3 0.988 1.76 0.8 0.90", "117 In3Ga 0.978 1.81 0.3 0.83", "118 In3Ga 0.985 1.78 0.3 1.15", "119 In2Zn2 1.013 1.65 0.9 0.98", "120 InZn2 0.990 1.85 0.5 0.55", "121 In3Ga 1.055 1.48 0.7 1.19", "122 In3 0.980 2.07 0.2 0.25", "124 In3 0.984 1.80 0.7 0.39", "125 In3Ga 0.985 1.97 0.6 1.05", "126 In2GaZn 0.990 1.74 0.4 1.23", "127 GaZn2 0.995 1.59 0.5 0.00", "128 In2Ga 1.039 1.57 0.8 0.74", "129 InGa2Zn 1.014 1.61 1.2 0.36", "130 In3Ga 1.024 1.51 0.9 1.30", "131 In3 0.982 1.96 1.1 0.62", "132 In2Ga 0.969 2.61 0.2 0.62", "133 In2GaZn 0.994 1.78 0.7 1.09", "134 In2GaZn 0.989 1.85 0.6 1.04", "135 InZn3 0.970 2.28 1.2 0.63", "136 In2Zn2 0.976 2.00 0.9 0.12", "137 In2Zn 1.065 1.43 0.9 0.66", "138 In2Ga 0.976 1.94 0.2 0.92", "139 In2GaZn 0.993 1.70 0.8 0.71", "140 InGaZn 0.974 1.85 0.5 0.62", "141 In3Ga 0.990 1.71 0.4 0.75", "142 In4 0.986 1.85 0.7 0.36", "143 In4 0.977 1.98 0.8 0.46", "144 In3Ga 1.007 1.57 0.6 0.98", "145 InGaZn 1.069 1.45 0.9 0.67", "146 In3 1.007 1.64 0.7 0.95", "147 In2Ga 1.034 1.47 0.5 0.21", "148 In2Ga 0.985 1.97 0.7 0.81", "149 Ga2Zn 0.985 2.14 0.3 1.16", "150 In2GaZn 0.988 1.65 0.6 1.07", "151 In4 1.045 1.46 1.0 0.44", "152 In3Zn 0.963 2.25 1.2 0.31", "153 In2GaZn 0.994 1.77 0.4 1.10", "154 InGaZn 0.990 1.90 0.3 0.71", "155 InGaZn2 0.978 2.04 0.9 0.84", "156 In2Ga 0.989 1.94 0.5 0.72", "157 In3Zn 1.018 1.65 1.0 0.42", "158 In3Ga 0.998 1.70 0.7 1.15", "159 InGa2 0.971 2.11 1.1 0.76", "160 In2Zn 0.980 2.03 0.3 0.77", "161 In2Ga 0.973 2.32 0.2 0.52", "162 InGaZn2 0.973 2.34 0.7 0.49", "163 InGa2 0.994 1.61 0.7 0.42", "164 InGa2 1.003 1.67 0.8 0.51", "165 In2Zn2 0.990 1.94 1.9 1.41", "166 GaZn2 0.996 1.72 1.3 0.32", "167 InGa2 0.984 1.91 0.5 0.97", "168 In2GaZn 1.001 1.68 0.6 0.94", "169 In4 0.980 2.03 0.6 0.59", "170 In2Ga 0.972 2.44 0.5 0.91"], "mean_eV": 0.75, "standard_deviation_eV": 0.35, "mean_by_metals_eV": {"In3": "0.43 at 7 sites", "In4": "0.46 at 4 sites", "In2Ga": "0.61 at 15 sites", "InGaZn2": "0.63 at 4 sites", "InGaZn": "0.69 at 4 sites", "In2Zn": "0.69 at 4 sites", "InZn3": "0.69 at 4 sites", "In3Zn": "0.70 at 10 sites", "InGa2": "0.83 at 8 sites", "In2Zn2": "0.91 at 6 sites", "In2GaZn": "0.95 at 13 sites", "InGa2Zn": "0.95 at 3 sites", "In3Ga": "1.05 at 11 sites"}}, "O_on_which_no_minimum_was_kept": {"Ga2Zn": 1}, "cell's_gap_eV": {"r²SCAN": 1.04, "HSE06": 2.12, "DD-PBE0": 2.97, "HISS": 3.05, "HSE06, relaxed": 2.19}, "lowest_at_charge_+1": [{"site": "O 127 (GaZn2)", "its_metals_in_the_perfect_film_(and_how_many_O_each_has)": "Ga at 1.84 Å (5 O), Zn at 1.87 Å (4 O), Zn at 1.89 Å (4 O)", "hydrogen_is": "a hydroxyl", "hydrogen": [{"nearest_O_Å": 0.995, "next_O_Å": 1.6, "between_those_O_Å": 2.48, "nearest_O's_metals": "Zn at 1.98 Å (4 O), Zn at 2.03 Å (4 O), Ga at 2.09 Å (5 O)", "Bader_charge_e": 0.62}], "H's_wavenumbers_cm⁻¹": [3128, 1115, 899], "film's_change": {"furthest_move": "Ga by 0.47 Å", "bonds_made": "1 Ga–O"}, "atoms_within_3.5_Å_xyz": "H 0.00 0.00 0.00; O 0.55 -0.53 -0.63; O -1.36 0.04 0.84; Ga -0.27 -2.25 0.23; Zn -0.21 -0.15 -2.42; O 0.90 1.82 1.35; Zn 2.48 0.10 -0.62; In -1.24 2.15 1.01; O 0.41 -1.92 2.03; In -2.91 -0.27 -0.50; O -1.98 -2.20 -0.56; In -1.29 -0.63 2.86; O -0.21 3.19 -0.66; O -2.23 -0.14 -2.53; O -0.17 1.72 -2.99; O -2.77 1.97 -0.68; O 3.23 -1.07 0.67; O 0.93 -3.27 -0.73", "formation_energy_eV": {"r²SCAN": -1.25, "HSE06": -1.16, "DD-PBE0": -0.81, "HISS": -0.85, "HSE06, relaxed": -1.11}}, {"site": "O 87 (In3)", "its_metals_in_the_perfect_film_(and_how_many_O_each_has)": "In at 2.09 Å (5 O), In at 2.10 Å (6 O), In at 2.14 Å (6 O)", "hydrogen_is": "a hydroxyl", "hydrogen": [{"nearest_O_Å": 0.973, "next_O_Å": 2.29, "between_those_O_Å": 3.16, "nearest_O's_metals": "In at 2.21 Å (6 O), In at 2.25 Å (5 O), In at 2.42 Å (6 O)", "Bader_charge_e": 0.59}], "H's_wavenumbers_cm⁻¹": [3619, 907, 674], "film's_change": {"furthest_move": "O by 0.52 Å", "move_over_0.5_Å": "1 O"}, "atoms_within_3.5_Å_xyz": "H 0.00 0.00 0.00; O -0.14 -0.75 -0.61; O 1.30 0.98 1.61; In -0.22 -2.64 0.52; In 1.44 -0.78 -2.20; O -0.41 2.85 0.18; O -1.99 1.18 -2.06; In -1.81 -0.94 -2.35; Zn -2.65 -0.22 1.67; O 2.92 -0.85 -0.80; Ga 2.59 -0.34 1.77; O -1.97 -1.93 1.55; O 1.86 -2.07 1.52; In -0.37 2.59 -1.91; O 1.31 1.29 -2.77; O -3.02 1.34 0.65", "formation_energy_eV": {"r²SCAN": -1.24, "HSE06": -1.04, "DD-PBE0": -0.68, "HISS": -0.72, "HSE06, relaxed": -0.99}}, {"site": "O 81 (In2Ga)", "its_metals_in_the_perfect_film_(and_how_many_O_each_has)": "Ga at 1.89 Å (4 O), In at 2.09 Å (5 O), In at 2.11 Å (5 O)", "hydrogen_is": "a hydroxyl", "hydrogen": [{"nearest_O_Å": 1.006, "next_O_Å": 1.59, "between_those_O_Å": 2.58, "nearest_O's_metals": "Zn at 2.10 Å (4 O), In at 2.21 Å (5 O), In at 2.28 Å (5 O)", "Bader_charge_e": 0.63}], "H's_wavenumbers_cm⁻¹": [2886, 1215, 940], "film's_change": {"furthest_move": "O by 0.92 Å", "move_over_0.5_Å": "2 O, 1 Ga and 1 Zn", "bonds_broken": "1 Ga–O and 1 Zn–O", "bonds_made": "1 In–O, 1 Ga–O and 1 Zn–O"}, "atoms_within_3.5_Å_xyz": "H 0.00 0.00 0.00; O -0.23 -0.46 0.86; O 0.35 0.35 -1.52; Ga -1.34 -0.07 -2.09; Zn 1.55 -0.44 1.99; In -1.53 -2.22 0.52; Zn 2.19 -0.64 -1.69; O -1.83 -1.77 -1.56; In -1.22 0.36 2.74; O 1.22 2.84 0.35; In 1.33 2.17 -1.81; O -2.11 1.80 1.53; O -2.50 1.24 -1.59; O 1.73 -2.40 -1.24; O 0.75 0.88 3.19; Zn -0.66 3.26 0.82", "formation_energy_eV": {"r²SCAN": -1.17, "HSE06": -0.91, "DD-PBE0": -0.53, "HISS": -0.39, "HSE06, relaxed": -0.86}}, {"site": "O 93 (In3Zn)", "its_metals_in_the_perfect_film_(and_how_many_O_each_has)": "Zn at 1.96 Å (4 O), In at 2.10 Å (5 O), In at 2.22 Å (5 O), In at 2.42 Å (6 O)", "hydrogen_is": "a hydroxyl", "hydrogen": [{"nearest_O_Å": 0.973, "next_O_Å": 1.84, "between_those_O_Å": 2.69, "nearest_O's_metals": "In at 2.12 Å (5 O), In at 2.19 Å (5 O), In at 2.26 Å (6 O)", "Bader_charge_e": 0.6}], "H's_wavenumbers_cm⁻¹": [3557, 944, 723], "film's_change": {"furthest_move": "O by 1.68 Å", "move_over_0.5_Å": "4 O", "bonds_broken": "3 In–O and 1 Zn–O", "bonds_made": "2 In–O and 1 Zn–O"}, "atoms_within_3.5_Å_xyz": "H 0.00 0.00 0.00; O -0.44 0.49 0.72; O 0.74 0.17 -1.68; O 0.87 -2.32 -0.11; In -1.36 2.07 -0.50; Ga 1.98 -1.16 -1.09; In 1.32 1.65 1.53; O 2.67 0.03 0.33; Ga -0.76 -0.47 -2.54; O -2.03 0.57 -1.76; O 0.68 2.67 -0.30; In -1.84 -0.37 2.07; O 1.35 -0.03 2.80; In -1.13 -2.92 -0.18; O -1.25 -2.28 1.78; O -1.03 -2.33 -2.22; In 1.55 2.02 -2.31", "formation_energy_eV": {"r²SCAN": -1.17, "HSE06": -1.09, "DD-PBE0": -0.74, "HISS": -0.88, "HSE06, relaxed": -1.03}}, {"site": "O 81 (In2Ga)", "its_metals_in_the_perfect_film_(and_how_many_O_each_has)": "Ga at 1.89 Å (4 O), In at 2.09 Å (5 O), In at 2.11 Å (5 O)", "hydrogen_is": "a hydroxyl", "hydrogen": [{"nearest_O_Å": 1.005, "next_O_Å": 1.59, "between_those_O_Å": 2.58, "nearest_O's_metals": "Zn at 2.07 Å (4 O), In at 2.20 Å (5 O), In at 2.33 Å (5 O)", "Bader_charge_e": 0.63}], "H's_wavenumbers_cm⁻¹": [2910, 1223, 926], "film's_change": {"furthest_move": "O by 0.91 Å", "move_over_0.5_Å": "3 O, 1 Ga and 2 Zn", "bonds_broken": "1 In–O, 1 Ga–O and 2 Zn–O", "bonds_made": "2 In–O, 1 Ga–O and 2 Zn–O"}, "atoms_within_3.5_Å_xyz": "H 0.00 0.00 0.00; O -0.23 -0.45 0.87; O 0.36 0.30 -1.52; Ga -1.33 -0.12 -2.10; Zn 1.51 -0.49 1.98; In -1.53 -2.21 0.54; Zn 2.21 -0.71 -1.69; O -1.83 -1.82 -1.55; In -1.24 0.40 2.79; In 1.36 2.11 -1.85; O 1.37 2.81 0.33; O -2.51 1.18 -1.61; O -2.34 1.61 1.55; O 1.71 -2.46 -1.26; O 0.75 0.83 3.20", "formation_energy_eV": {"r²SCAN": -1.14, "HSE06": -0.85, "DD-PBE0": -0.46, "HISS": -0.29}, "notes": ["Converging it again in HSE06 moved an atom by 0.7 Å, to another structure, so that has no value."]}], "lowest_H⁻_at_charge_−1,_from_161_starts": [{"hydrogen_is": "H on metal", "hydrogen": [{"nearest_O_Å": 2.564, "its_metals": "Zn at 1.59 Å (3 O), Zn at 1.76 Å (3 O)", "Bader_charge_e": -0.42}], "H's_wavenumbers_cm⁻¹": [1767, 919, 503], "film's_change": {"furthest_move": "Zn by 0.67 Å", "move_over_0.5_Å": "2 Zn and 1 O", "bonds_broken": "2 Zn–O", "bonds_made": "2 Ga–O"}, "atoms_within_3.5_Å_xyz": "H 0.00 0.00 0.00; Zn 0.68 -0.04 1.44; Zn 0.91 -0.27 -1.48; O -0.56 0.65 -2.42; O -2.63 0.14 -0.09; O 0.80 -2.14 -1.61; O 0.92 -1.98 1.81; O -0.28 1.20 2.62; O 2.02 1.26 -1.79; O 2.47 0.73 1.50; Ga 1.39 -2.65 0.08; In -2.24 0.66 2.04; O 0.22 3.24 -0.11; Ga -2.34 0.23 -2.25; In -2.66 -1.95 0.00; O -1.07 -3.22 0.31; In 0.40 2.53 -2.25", "formation_energy_eV": {"r²SCAN": 1.15, "HSE06": 1.09, "DD-PBE0": 0.74, "HISS": 0.86, "HSE06, relaxed": 1.05}}, {"hydrogen_is": "H on metal", "hydrogen": [{"nearest_O_Å": 2.414, "its_metals": "Ga at 1.54 Å (3 O), In at 2.32 Å (6 O)", "Bader_charge_e": -0.38}], "H's_wavenumbers_cm⁻¹": [2017, 842, 553], "film's_change": {"furthest_move": "O by 1.18 Å", "move_over_0.5_Å": "2 O and 1 Zn", "bonds_broken": "2 Ga–O and 2 Zn–O", "bonds_made": "2 In–O and 2 Zn–O"}, "atoms_within_3.5_Å_xyz": "H 0.00 0.00 0.00; Ga 0.29 -1.28 0.80; In -1.59 0.07 -1.69; O -0.92 1.96 -1.06; O -2.34 -0.60 0.46; O 0.62 -0.76 -2.38; O 2.02 -0.83 1.42; O 2.48 0.89 -1.05; In 1.08 2.33 -1.34; O -0.26 -2.90 0.05; O -0.34 -1.64 2.53; In -1.88 -0.04 2.52; O 1.36 2.74 0.97; In 2.90 1.19 0.98; O -0.29 1.02 3.15; O -1.96 -2.07 -1.95; In 0.02 -2.71 -2.15", "formation_energy_eV": {"r²SCAN": 1.16, "HSE06": 1.12, "DD-PBE0": 0.75, "HISS": 0.74, "HSE06, relaxed": 1.05}}], "level_(+1/−1)_with_H⁻_alone_at_−1,_from_the_conduction_edge_eV": {"r²SCAN": 1.2, "HSE06": 1.13, "DD-PBE0": 0.77, "HISS": 0.81, "HSE06, relaxed": 1.08}, "methods_agree_on_its_sign": true, "lowest_hydroxyls_beside_two_trapped_electrons_at_charge_−1,_from_389_starts": [{"hydrogen_is": "a hydroxyl", "hydrogen": [{"nearest_O_Å": 1.01, "next_O_Å": 1.51, "between_those_O_Å": 2.52, "nearest_O's_metals": "Ga at 1.89 Å (5 O), In at 2.27 Å (6 O), In at 2.37 Å (5 O)", "Bader_charge_e": 0.62}], "trapped_electrons": {"of_the_highest_filled_level": "In with 5 O has 17% (and gains 0.48 e), In with 4 O has 16% (and gains 0.48 e)", "closest_of_those_metals": "In–In at 2.96 Å, against 3.43 in the perfect film"}, "H's_wavenumbers_cm⁻¹": [2746, 1169, 1119], "film's_change": {"furthest_move": "O by 1.65 Å", "move_over_0.5_Å": "3 O and 2 Zn", "bonds_broken": "1 In–O and 2 Zn–O", "bonds_made": "1 Ga–O and 3 Zn–O"}, "atoms_within_3.5_Å_xyz": "H 0.00 0.00 0.00; O -0.88 -0.50 0.05; O 1.24 0.87 -0.09; Ga -1.12 -1.23 1.78; O 0.67 -0.66 2.35; In -0.01 2.53 -0.26; In 2.06 -0.59 -1.55; In 1.75 1.28 1.96; O -2.01 2.16 0.10; In -2.92 0.34 -0.46; O 1.90 -2.29 -0.31; In -1.22 -2.43 -1.29; In -0.76 -0.28 -3.26; O -1.52 -2.90 1.08; O -3.01 -0.51 1.63; O -2.33 0.83 -2.44; O 1.26 0.41 -3.21; O 0.24 2.88 1.96", "formation_energy_eV": {"r²SCAN": 1.01, "HSE06": 0.83, "DD-PBE0": 0.51, "HISS": 0.73, "HSE06, relaxed": 0.8}, "notes": ["Here, in r²SCAN, the highest filled level lies over the conduction edge or within 0.3 eV of it, so in a larger cell the band may take its electrons."]}, {"hydrogen_is": "a hydroxyl", "hydrogen": [{"nearest_O_Å": 0.999, "next_O_Å": 1.61, "between_those_O_Å": 2.6, "nearest_O's_metals": "In at 2.09 Å (6 O), In at 2.22 Å (6 O)", "Bader_charge_e": 0.6}], "trapped_electrons": {"of_the_highest_filled_level": "Zn with 3 O has 18% (and gains 0.43 e), In with 4 O has 17% (and gains 0.62 e), Zn with 3 O has 7% (and gains 0.16 e)", "closest_of_those_metals": "Zn–In at 2.56 Å, against 3.16 in the perfect film"}, "H's_wavenumbers_cm⁻¹": [3001, 1281, 918], "film's_change": {"furthest_move": "O by 2.15 Å", "move_over_0.5_Å": "3 O and 1 Zn", "bonds_broken": "1 In–O and 4 Zn–O", "bonds_made": "2 In–O, 2 Ga–O and 2 Zn–O"}, "atoms_within_3.5_Å_xyz": "H 0.00 0.00 0.00; O 0.88 0.29 0.37; O -1.30 -0.64 -0.70; Zn -0.18 -2.25 -0.82; In 1.67 1.33 -1.26; Zn -2.45 0.44 0.36; In 0.69 -0.66 2.37; O -1.69 -0.43 2.07; O 0.32 -2.42 1.29; Zn -1.20 -0.33 -2.61; O 0.64 0.30 -2.94; O 0.19 2.91 -1.41; O 1.69 -2.53 -1.42; O -2.48 2.29 0.81", "formation_energy_eV": {"r²SCAN": 1.11, "HSE06": 1.01, "DD-PBE0": 0.67, "HISS": 0.85, "HSE06, relaxed": 0.98}}, {"hydrogen_is": "a hydroxyl", "hydrogen": [{"nearest_O_Å": 0.967, "next_O_Å": 2.03, "between_those_O_Å": 2.52, "nearest_O's_metals": "Zn at 2.11 Å (4 O), In at 2.22 Å (4 O), In at 2.25 Å (7 O)", "Bader_charge_e": 0.59}], "trapped_electrons": {"of_the_highest_filled_level": "In with 4 O has 20% (and gains 0.74 e), In with 4 O has 10% (and gains 0.27 e)", "closest_of_those_metals": "In–In at 2.84 Å, against 3.26 in the perfect film"}, "H's_wavenumbers_cm⁻¹": [3706, 909, 688], "film's_change": {"furthest_move": "O by 2.87 Å", "move_over_0.5_Å": "2 O, 1 In and 1 Zn", "bonds_broken": "4 In–O and 1 Zn–O", "bonds_made": "3 In–O and 1 Zn–O"}, "atoms_within_3.5_Å_xyz": "H 0.00 0.00 0.00; O 0.77 0.58 0.00; O -0.16 -0.90 -1.82; O -2.18 0.56 -0.13; Ga -1.57 0.35 -1.82; O -0.38 -0.30 2.43; In 1.86 -0.40 -1.68; In 0.75 1.47 2.06; Zn 0.60 2.38 -1.09; O -1.33 -2.31 1.22; In -2.50 -0.61 1.62; Ga 0.26 -2.10 2.25; O 1.85 -2.18 1.29; O -0.88 1.97 -2.36; O 0.52 3.13 0.66; O 2.83 1.08 1.61", "formation_energy_eV": {"r²SCAN": 1.16, "HSE06": 0.96, "DD-PBE0": 0.62, "HISS": 0.74, "HSE06, relaxed": 0.91}, "notes": ["Here, in r²SCAN, the highest filled level lies over the conduction edge or within 0.3 eV of it, so in a larger cell the band may take its electrons."]}], "that_level_with_the_lower_of_H⁻_and_a_hydroxyl_beside_two_trapped_electrons_eV": {"r²SCAN": 1.13, "HSE06": 1.0, "DD-PBE0": 0.66, "HISS": 0.8, "HSE06, relaxed": 0.95}, "methods_agree_on_that_one's_sign": true, "note_on_it": "In r²SCAN it rests on a shallow trap, whose electrons the band may take in a larger cell.", "notes": ["The defect was undone at 45 minima of charge +1, and the film gained under 0.05 eV at each."], "run_times": ["rough r²SCAN relaxations of a search, in our DFT code, 181 runs (171 to 172 atoms): 70 to 2,435 s each on 4 vCPUs (AMD EPYC, Intel Xeon).", "r²SCAN single points at the search's sites, with the search for lower states, in our DFT code, 5 runs (172 atoms): 14 to 115 s each on one H200.", "r²SCAN relaxation and single point, in our DFT code, 8 runs (172 atoms): 12 to 21 s each on one H200.", "single points in HSE06, DD-PBE0, HISS, with the search for lower states, in our DFT code, 17 runs (171 to 172 atoms): 38 to 64 s each on one H200.", "HSE06 relaxation and single point, in our DFT code, 9 runs (171 to 172 atoms): 22 to 32 s each on one H200.", "r²SCAN relaxation and single point, in our DFT code, 5 runs (171 to 172 atoms): 175 to 396 s each on 8 vCPUs (AMD EPYC, Intel Xeon).", "rough r²SCAN relaxations of a search, in our DFT code (171 atoms): 40 s on 8 vCPUs (AMD EPYC).", "single points in r²SCAN, HSE06, DD-PBE0, HISS, with the search for lower states, in our DFT code (171 atoms): 135 s on one H200.", "single points in HSE06, with the search for lower states, in our DFT code (171 atoms): 36 s on one H200.", "the whole cell's rough r²SCAN force constants, by finite differences, in our DFT code, 15 runs (172 atoms): 129 to 171 s each on one H200.", "single points in HSE06, DD-PBE0, HISS, with the search for lower states, in our DFT code, 4 runs (172 atoms): 43 to 51 s each on one H100.", "r²SCAN saddle search and single point, in our DFT code, 9 runs (172 atoms): 14 to 22 s each on one H200.", "HSE06 saddle search and single point, in our DFT code, 8 runs (172 atoms): 29 to 45 s each on one H200.", "HSE06 saddle search and single point, in our DFT code (172 atoms): 34 s on one H100.", "the molecule H₂ in each method, in our DFT code (2 atoms): 179 s on 8 vCPUs (AMD EPYC).", "r²SCAN force constants by finite differences, in our DFT code, 7 runs (172 atoms): 13 to 19 s each on one H200.", "r²SCAN force constants by finite differences, in our DFT code (172 atoms): 21 s on one H100.", "HSE06 relaxation and single point, in our DFT code, 3 runs (172 atoms): 25 to 37 s each on one H100.", "r²SCAN force constants by finite differences, in our DFT code, 3 runs (172 atoms): 525 to 1,516 s each on 8 vCPUs (Intel Xeon)."]}